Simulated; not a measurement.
{"formula": "YZrCu2Ga2", "space_group": "P-6m2", "property": "orbital make-up of the electronic states", "method": {"name": "r²SCAN, with Löwdin's projections of the states", "program": "our DFT code", "known_error": "In our tests on 61 crystals, our DFT code and VASP agreed within 0.05 eV on a centre and 1 point on a share nine times in ten, but another choice of orbitals often changes a share by 10 to 60% of itself, and typically moves a centre by 0.1 eV, or by 0.3 for an early metal's d and 0.7 for a metal's p."}, "notes": ["Our DFT code projects the states on free atoms' orbitals, made orthogonal by Löwdin's method, and our own script averages over energy, so counts and shares are approximate.", "A shell's centre is the mean energy of the middle 80% of its filled states, over all its element's atoms, and its marks are the means around their 10% and 90% points. Its count includes its share of the bonds, so a formally empty shell has one too.", "Energies are from the Fermi level, and states are counted down to −12 eV, or −17 for Y 4d, Zr 4d, Ga 4s and Ga 4p. A shell may have gaps between its marks, so its centre is a mean and needn't be a level. Weight in a distant band can pull a mark far out, and the centre too.", "Densities of states are of both spins, and are converged to about 5%, except beside narrow peaks and in dips. Those at the Fermi level are averaged over about 0.1 eV, so beside a steep edge they take in its tail.", "The rest of the states lies in shells that aren't named, such as most elements' outer s, or in no orbital, as between the atoms. Most metals' empty p shells aren't projected on, so their neighbours' counts and shares take in part of that weight.", "The d shell of Y is wide enough to take in part of the neighbours' states, so its weight in the filled states and at the Fermi level can be too high."], "caution": "The crystal's structure or ground state is in some doubt; see the notes after the results.", "values": {"filled_shells": {"Y 4d": {"electrons_per_atom": 2.0, "centre_eV": -2.11, "lower_mark_eV": -6.2, "upper_mark_eV": -0.2}, "Zr 4d": {"electrons_per_atom": 3.2, "centre_eV": -2.18, "lower_mark_eV": -5.7, "upper_mark_eV": -0.3}, "Cu 3d": {"electrons_per_atom": 9.6, "centre_eV": -3.36, "lower_mark_eV": -4.0, "upper_mark_eV": -2.5}, "Ga 4s": {"electrons_per_atom": 1.2, "centre_eV": -6.67, "lower_mark_eV": -8.4, "upper_mark_eV": -2.7}, "Ga 4p": {"electrons_per_atom": 2.6, "centre_eV": -2.39, "lower_mark_eV": -5.3, "upper_mark_eV": -0.6}}, "states_at_the_fermi_level_per_eV_per_atom": 0.38, "mean_states_per_eV_per_atom_in_ranges_from_the_fermi_level": {"−1.5 to 0 eV": 0.62, "−0.3 to 0 eV": 0.58, "0 to 0.3 eV": 0.46, "0 to 1.5 eV": 0.44}, "shares_at_the_fermi_level_percent": {"Zr 4d": 34, "Y 4d": 29, "Ga 4p": 17, "Cu 3d": 7, "Ga 4s": 1, "the rest": 11}, "states_at_the_fermi_level_per_eV_per_atom_of_its_element": {"Y 4d": 0.67, "Zr 4d": 0.78, "Cu 3d": 0.085, "Ga 4s": 0.01, "Ga 4p": 0.19}}, "structure": {"cell": {"a": 4.246, "c": 6.876}, "sites": [["Y", "1a", 0, 0, 0], ["Zr", "1b", 0, 0, 0.5], ["Cu", "2h", "1/3", "2/3", 0.2972], ["Ga", "2i", "2/3", "1/3", 0.2746]], "relaxed_in": "r²SCAN", "starting_structure": "a calculated one from the Open Quantum Materials Database"}, "ground_state": {"method": "r²SCAN", "program": "our DFT code", "energy_above_hull_meV_per_atom": 0, "magnetic_order": "ferromagnetic"}, "notes_on_the_results": {"notes": ["Within 1.5 eV of the Fermi level the density of states, per eV and atom and averaged over about 0.1 eV, is highest (0.85) at −0.85 eV. It stays above half of that from −1.83 to −0.03 eV, which reaches beyond those 1.5 eV. Within 1.5 eV of the Fermi level it is lowest (0.29) at +0.90 eV.", "The remaining notes are on the crystal's structure and ground state.", "DFT often gives a metal weak moments that the real one lacks, so this one's may not be real."]}, "run_times": {"this_property": ["Our DFT code, r²SCAN single point with density of states (6 atoms, 500 k-points, 3,240-point k-mesh for the density of states, spin-polarised): 37 s on 16 vCPUs (AMD EPYC)."]}}